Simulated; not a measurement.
{"material": "amorphous SiO₂/largely crystalline HfO₂ with an oxide layer of 50% Bi and 50% Zr", "family": "dipole layers between amorphous silica and largely crystalline hafnia", "design": {"dopant": "Bi", "codopant": "Zr", "share": 50}, "added_cations_1e14_per_cm2": {"Bi": 3.63, "Zr": 3.63}, "method": "Learned potentials made this structure. NEP89 quenched the two films, and PET-MAD relaxed them, and then, with every mass set to 25 u, melted the middle of the stack at 5000 K, held it at 3200 K for 4.5 ps, cooled it to 1400 K in 9 ps and then to 100 K, and relaxed it. r²SCAN at 500 eV (PAW, Γ point, dipole correction) then relaxed it for up to 12 steps, towards 0.12 eV/Å. Atoms tagged 0 stayed where the potentials put them, and those tagged 2 moved as one body. The undoped stacks' and crystalline oxides' values were calculated beforehand in the DFT code, with the same PAW files. A threshold shift is the vacuum step of a blank, which is the same stack with a layer of HfO₂, less this stack's.", "check_against_measurements": "This method missed its check: for six elements, differences between mean shifts were 0.32 V off, where 0.25 was allowed and predicting no change gives 0.44. That supports a large change's direction, and not its size. The other quantities are unchecked. No measured shift was compared for Bi. No measured shift was compared for Zr.", "limits": "There is no silicon channel, gate metal or fixed charge, and the layer was put at the interface by hand. The potentials have no explicit long-range electrostatics. PET-MAD's energies favour large dipoles more than r²SCAN's do, so it probably exaggerates differences between layers. The slab's free faces can set its gap. The melt's height is fixed by an assumed volume for each oxide, which the added thickness mostly repeats.", "note": "This is one small glass. Its step scatters from glass to glass by 0.6 to 1.2 V, depending on the layer, so only the mean of many is a prediction. A state's shares are as the DFT code divides it among the atoms, and another division would give other shares.", "zero_of_the_shifts": "The blank only adds HfO₂ to HfO₂, which should shift nothing, yet its vacuum step lies 0.26 ± 0.05 V from that of the stack with no layer, for an unknown cause. So the zero of these shifts is unsure by about that much, and those from the blank were mostly more negative than the measured ones.", "threshold_shift_of_all_cells_V": {"mean": -0.333, "standard_error": 0.068, "cells": 127, "mean_from_the_stack_with_no_layer": -0.069}, "r2SCAN": {"vacuum_step_hafnia_less_silica_eV": -1.814, "slab_gap_eV": 3.707, "highest_filled_state_shares": {"O": 0.78, "Si": 0.0, "Hf": 0.02, "Bi": 0.18, "Zr": 0.02}, "lowest_empty_state_shares": {"O": 0.42, "Si": 0.01, "Hf": 0.02, "Bi": 0.5, "Zr": 0.05}, "threshold_shift_V": 0.584, "largest_force_left_eV_per_angstrom": 0.081, "dopants": {"Bi": {"effective_coordination_number": 4.36, "oxygen_bond_angstrom": 2.255, "share_of_its_oxygens_on_Si": 0.12, "share_of_its_oxygens_on_Hf": 0.71}, "Zr": {"effective_coordination_number": 4.64, "oxygen_bond_angstrom": 2.028, "share_of_its_oxygens_on_Si": 0.44, "share_of_its_oxygens_on_Hf": 0.33}}, "Si_O_Si_bridges": 43, "oxygens_on_one_Si": 10, "O_O_bonds": 0}, "structure_from_the_learned_potentials": {"cell_angstrom": [10.5, 10.5, 29.0], "elements": "O Si O O Si Si O O O O O Si O Si O Si O O Si O O O O Si Si O Si O Si O Si O O O Si Si O O Si O O O Si O Si O Si Si Si O O O Si Si O O O Si O O O O O O O Si O O O O O O O O O Hf Hf O O O O O O O O Hf O O O O O O O Hf O O O O O O Hf Hf O O O O Hf O Hf Hf O O O Hf Hf O O O O Hf O O O Hf O Hf O O O Hf Hf Hf O Hf O Hf O Hf Hf Hf Hf O O Hf O Bi Bi O O Bi O O Zr O O O O O Bi O Zr O Zr O O Zr", "tags": "1000001100100110001011011011110010101011100100010011000011100010000010102122111222221221122212122111122111111221111212211121222222222211112211111111111111111111111111", "positions_angstrom": [[8.175, 9.558, 9.43], [5.124, 1.172, 6.042], [5.323, 3.706, 8.38], [8.865, 1.651, 5.745], [7.66, 2.62, 6.264], [10.136, 1.412, 6.715], [7.455, 4.9, 13.398], [3.747, 0.472, 10.259], [8.237, 4.099, 6.012], [4.528, 6.225, 8.386], [0.228, 8.806, 12.507], [8.641, 9.618, 7.872], [7.549, 8.554, 5.021], [1.614, 1.89, 11.828], [1.926, 0.388, 12.326], [0.167, 6.698, 8.406], [8.772, 8.165, 7.17], [3.753, 8.69, 8.847], [2.908, 10.015, 9.276], [9.89, 0.076, 7.594], [10.161, 4.261, 9.878], [8.888, 2.889, 12.515], [0.75, 8.021, 7.61], [9.178, 9.408, 12.504], [1.627, 9.345, 11.838], [2.434, 0.303, 7.906], [7.13, 8.77, 10.451], [8.238, 8.389, 11.603], [3.057, 4.347, 11.246], [3.199, 4.288, 9.659], [5.025, 7.752, 8.431], [9.002, 6.321, 5.202], [6.057, 1.963, 10.12], [10.246, 2.674, 7.744], [8.947, 4.372, 13.212], [6.013, 2.256, 8.577], [5.447, 2.715, 13.16], [3.163, 4.462, 6.983], [10.188, 2.726, 9.427], [1.621, 5.065, 11.501], [7.147, 1.07, 12.085], [3.552, 1.296, 5.662], [1.809, 5.321, 6.681], [0.361, 10.252, 18.347], [9.44, 5.14, 6.23], [1.423, 5.681, 8.234], [2.34, 0.419, 6.296], [0.138, 5.406, 10.915], [8.935, 7.883, 5.562], [7.305, 10.165, 7.148], [1.668, 9.415, 10.203], [9.712, 4.202, 14.638], [4.047, 4.688, 8.375], [1.264, 8.144, 6.061], [5.156, 1.198, 7.68], [0.493, 4.634, 5.96], [6.315, 7.75, 9.458], [8.583, 1.629, 11.551], [8.834, 2.038, 10.01], [9.471, 5.82, 7.708], [0.996, 1.225, 5.89], [10.416, 8.448, 5.157], [9.693, 5.418, 12.215], [2.024, 6.709, 5.814], [6.22, 2.295, 5.552], [6.49, 9.203, 6.099], [7.465, 2.416, 7.868], [5.609, 8.139, 6.955], [10.48, 6.787, 10.026], [2.268, 9.375, 5.774], [0.884, 2.06, 10.371], [5.518, 10.246, 5.365], [4.452, 5.059, 23.929], [0.37, 6.777, 18.399], [6.936, 10.308, 22.162], [8.411, 3.308, 23.549], [9.402, 6.881, 19.83], [5.544, 8.502, 20.315], [8.037, 7.075, 18.228], [1.686, 3.305, 22.163], [4.454, 8.557, 23.926], [6.933, 3.309, 22.166], [9.658, 3.317, 21.961], [4.454, 1.558, 23.926], [5.534, 5.106, 20.063], [5.821, 5.059, 22.456], [4.411, 10.31, 21.969], [8.26, 1.532, 20.206], [8.33, 5.07, 19.866], [1.686, 6.805, 22.165], [2.011, 1.553, 23.976], [9.706, 1.56, 23.915], [5.554, 10.337, 18.394], [0.572, 5.056, 22.448], [5.36, 3.01, 18.182], [7.266, 8.56, 23.977], [2.011, 5.053, 23.978], [0.284, 1.558, 20.218], [2.857, 10.474, 17.986], [2.989, 1.58, 19.939], [1.468, 1.558, 18.455], [0.576, 8.554, 22.446], [4.407, 6.81, 21.971], [2.481, 4.199, 15.468], [5.53, 1.595, 20.337], [8.347, 9.744, 13.862], [6.854, 1.498, 18.756], [3.059, 2.708, 11.669], [6.848, 8.659, 18.729], [0.576, 1.554, 22.445], [7.266, 1.557, 23.976], [4.522, 8.884, 15.205], [2.223, 8.345, 16.535], [9.461, 10.294, 19.856], [4.163, 3.302, 19.858], [2.011, 8.556, 23.977], [5.049, 0.08, 13.395], [6.935, 6.808, 22.167], [1.688, 10.306, 22.16], [1.546, 5.056, 18.824], [5.858, 9.331, 11.335], [5.331, 7.284, 18.028], [9.704, 5.061, 23.922], [9.386, 3.279, 19.822], [9.706, 8.557, 23.917], [8.412, 6.806, 23.55], [4.406, 3.314, 21.971], [9.659, 6.809, 21.961], [7.264, 5.058, 23.979], [3.157, 3.304, 23.555], [8.412, 10.307, 23.547], [5.823, 1.558, 22.455], [9.662, 10.309, 21.961], [3.158, 10.304, 23.552], [0.292, 8.555, 20.28], [5.538, 4.726, 13.588], [3.032, 8.586, 19.84], [4.213, 6.797, 19.799], [3.158, 6.804, 23.555], [5.824, 8.559, 22.454], [4.116, 10.354, 19.77], [8.259, 8.611, 20.202], [0.266, 5.066, 20.368], [1.557, 8.529, 18.449], [1.01, 2.564, 13.168], [6.938, 5.066, 18.226], [3.968, 7.045, 16.176], [5.299, 4.506, 15.592], [5.241, 6.798, 13.756], [6.833, 0.893, 14.202], [9.546, 0.36, 11.81], [2.891, 8.516, 12.458], [4.793, 8.538, 13.013], [8.031, 3.077, 18.214], [4.42, 1.443, 15.874], [1.31, 1.758, 16.377], [2.833, 3.443, 18.188], [3.004, 5.018, 20.235], [2.947, 10.35, 15.674], [0.314, 3.407, 18.366], [4.996, 1.291, 11.627], [4.246, 5.006, 12.043], [4.058, 3.235, 16.454], [2.883, 6.521, 18.246], [8.035, 10.331, 18.298], [0.895, 3.184, 15.02]]}, "structure_after_r2SCAN": {"cell_angstrom": [10.5, 10.5, 29.0], "elements": "O Si O O Si Si O O O O O Si O Si O Si O O Si O O O O Si Si O Si O Si O Si O O O Si Si O O Si O O O Si O Si O Si Si Si O O O Si Si O O O Si O O O O O O O Si O O O O O O O O O Hf Hf O O O O O O O O Hf O O O O O O O Hf O O O O O O Hf Hf O O O O Hf O Hf Hf O O O Hf Hf O O O O Hf O O O Hf O Hf O O O Hf Hf Hf O Hf O Hf O Hf Hf Hf Hf O O Hf O Bi Bi O O Bi O O Zr O O O O O Bi O Zr O Zr O O Zr", "tags": "1000001100100110001011011011110010101011100100010011000011100010000010102122111222221221122212122111122111111221111212211121222222222211112211111111111111111111111111", "positions_angstrom": [[8.18, 9.564, 9.43], [5.124, 1.172, 6.042], [5.323, 3.706, 8.38], [8.865, 1.651, 5.745], [7.66, 2.62, 6.264], [10.136, 1.412, 6.715], [7.346, 5.077, 13.239], [3.69, 0.472, 10.268], [8.237, 4.099, 6.012], [4.528, 6.225, 8.386], [0.168, 8.837, 12.484], [8.641, 9.618, 7.872], [7.549, 8.554, 5.021], [1.545, 1.894, 11.74], [1.851, 0.409, 12.294], [0.167, 6.698, 8.406], [8.772, 8.165, 7.17], [3.753, 8.69, 8.847], [2.884, 10.006, 9.263], [9.89, 0.076, 7.594], [10.139, 4.244, 9.887], [8.686, 2.967, 12.463], [0.75, 8.021, 7.61], [9.124, 9.449, 12.513], [1.554, 9.364, 11.791], [2.434, 0.303, 7.906], [7.12, 8.777, 10.425], [8.192, 8.424, 11.616], [2.995, 4.342, 11.176], [3.144, 4.222, 9.599], [5.025, 7.752, 8.431], [9.002, 6.321, 5.202], [6.053, 1.967, 10.118], [10.246, 2.674, 7.744], [8.804, 4.457, 13.123], [6.013, 2.256, 8.577], [5.407, 2.745, 13.114], [3.163, 4.462, 6.983], [10.164, 2.717, 9.404], [1.597, 5.102, 11.462], [7.091, 1.041, 12.071], [3.552, 1.296, 5.662], [1.809, 5.321, 6.681], [0.054, 10.22, 17.935], [9.44, 5.14, 6.23], [1.423, 5.681, 8.234], [2.34, 0.419, 6.296], [0.106, 5.415, 10.89], [8.935, 7.883, 5.562], [7.305, 10.165, 7.148], [1.616, 9.421, 10.161], [9.479, 4.257, 14.586], [4.047, 4.688, 8.375], [1.264, 8.144, 6.061], [5.156, 1.198, 7.68], [0.493, 4.634, 5.96], [6.327, 7.736, 9.44], [8.504, 1.659, 11.535], [8.817, 2.03, 10.0], [9.471, 5.82, 7.708], [0.996, 1.225, 5.89], [10.416, 8.448, 5.157], [9.667, 5.455, 12.188], [2.024, 6.709, 5.814], [6.22, 2.295, 5.552], [6.49, 9.203, 6.099], [7.465, 2.416, 7.868], [5.609, 8.139, 6.955], [10.455, 6.799, 10.015], [2.268, 9.375, 5.774], [0.892, 2.014, 10.257], [5.518, 10.246, 5.365], [4.097, 5.025, 23.503], [0.032, 6.732, 17.97], [6.582, 10.274, 21.736], [8.056, 3.274, 23.122], [9.065, 6.834, 19.398], [5.21, 8.468, 19.893], [7.707, 7.028, 17.82], [1.332, 3.271, 21.737], [4.099, 8.523, 23.5], [6.579, 3.275, 21.74], [9.304, 3.283, 21.535], [4.1, 1.524, 23.5], [5.197, 5.075, 19.665], [5.467, 5.025, 22.03], [4.057, 10.276, 21.543], [7.929, 1.486, 19.796], [7.996, 5.017, 19.45], [1.332, 6.771, 21.739], [1.657, 1.519, 23.55], [9.352, 1.526, 23.489], [5.239, 10.296, 17.991], [0.218, 5.021, 22.022], [5.07, 2.992, 17.827], [6.911, 8.525, 23.551], [1.656, 5.019, 23.552], [-0.053, 1.531, 19.8], [2.565, 10.438, 17.602], [2.664, 1.541, 19.56], [1.179, 1.508, 18.085], [0.221, 8.52, 22.02], [4.053, 6.776, 21.544], [2.272, 4.234, 15.168], [5.2, 1.551, 19.924], [8.304, 9.778, 13.882], [6.537, 1.453, 18.355], [2.989, 2.726, 11.669], [6.522, 8.619, 18.302], [0.222, 1.52, 22.019], [6.912, 1.523, 23.55], [4.353, 8.88, 15.04], [1.909, 8.336, 16.127], [9.131, 10.251, 19.423], [3.834, 3.275, 19.464], [1.657, 8.522, 23.55], [5.017, 0.083, 13.315], [6.581, 6.774, 21.74], [1.334, 10.272, 21.734], [1.222, 5.015, 18.398], [5.822, 9.344, 11.253], [4.999, 7.222, 17.636], [9.35, 5.026, 23.496], [9.064, 3.239, 19.381], [9.352, 8.522, 23.491], [8.058, 6.772, 23.124], [4.052, 3.279, 21.545], [9.304, 6.775, 21.535], [6.91, 5.024, 23.553], [2.802, 3.27, 23.129], [8.058, 10.272, 23.12], [5.469, 1.523, 22.028], [9.308, 10.275, 21.535], [2.804, 10.27, 23.126], [-0.055, 8.514, 19.849], [5.46, 4.773, 13.433], [2.694, 8.547, 19.422], [3.872, 6.763, 19.392], [2.804, 6.77, 23.129], [5.47, 8.524, 22.028], [3.798, 10.308, 19.363], [7.917, 8.58, 19.776], [-0.072, 5.017, 19.928], [1.226, 8.477, 18.021], [0.798, 2.622, 12.966], [6.611, 5.029, 17.792], [3.647, 7.001, 15.802], [5.106, 4.538, 15.407], [5.145, 6.826, 13.658], [6.767, 0.892, 14.175], [9.496, 0.422, 11.858], [2.813, 8.525, 12.397], [4.732, 8.558, 12.884], [7.725, 3.012, 17.781], [4.22, 1.413, 15.589], [1.132, 1.702, 16.015], [2.536, 3.402, 17.804], [2.654, 4.987, 19.827], [2.733, 10.33, 15.33], [0.007, 3.356, 17.912], [4.948, 1.328, 11.595], [4.222, 5.028, 11.886], [3.816, 3.206, 16.118], [2.544, 6.493, 17.837], [7.723, 10.293, 17.858], [0.665, 3.218, 14.825]]}, "run_times": ["melt and quench of 2 cells with the learned potential PET-MAD, 64 runs (166 atoms): 2,964 to 5,564 s each on 4 vCPUs (AMD EPYC).", "r²SCAN relaxation, 128 runs (166 atoms): 110 to 725 s each on 16 vCPUs (AMD EPYC, Intel Xeon).", "HSE06 single point, 4 runs (166 atoms): 494 to 808 s each on 16 vCPUs (AMD EPYC, Intel Xeon)."]}